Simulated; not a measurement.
{"formula": "BaZnSn2", "space_group": "Cmcm", "property": "surface energy and work function", "of": {"face": "(0 0 1)", "termination": "BaZnSn2, with BaZnSn2 at 2.38 Å beneath it as cut"}, "method": {"name": "r²SCAN on a slab", "program": "dft", "known_error": "In our r²SCAN tests, work functions were 0.2 eV too low on average and up to 0.7 (37 faces of 16 crystals), and five elements' mean surface energies within 21% of measurement; compounds' are untested."}, "notes": ["The surface stress is rough: in our test on one face of a metal, it went from 0.8 to 1.9 N/m with the mesh and the thickness.", "The cut breaks 12.2 Ba–Sn (3.65 to 3.69 Å), 8.2 Ba–Zn (3.75 Å), 4.1 Zn–Sn (2.76 Å) and 2.0 Sn–Sn (2.87 Å) bonds per nm², for the two new faces together.", "The slab is bare and stoichiometric. A learned potential (PET-OMat) chose its cut and starting positions, from which r²SCAN relaxed it. A reconstruction may have been missed, and no other thickness was tried.", "The values leave out spin–orbit coupling."], "structure": {"cell": {"a": 5.058, "b": 19.381, "c": 4.759}, "sites": [["Ba", "4c", 0, 0.1061, 0.25], ["Zn", "4c", 0, 0.3213, 0.25], ["Sn", "4c", 0, 0.4587, 0.25], ["Sn", "4c", 0, 0.751, 0.25]], "relaxed_in": "r²SCAN", "starting_structure": "a calculated one from the Alexandria database", "slab": {"atoms": 24, "thickness_A": 14.3, "surface_cell": {"a": 5.06, "b": 10.02, "gamma": 75.4}}}, "values": {"surface_energy_J_per_m2": 0.58, "work_function_eV": 3.55, "tensile_surface_stress_averaged_over_directions_N_per_m": 0.9, "outer_atoms_move_out_from_slab_middle_A": {"Ba": 0.02, "Zn": -0.3, "Sn": {"least": -0.14, "greatest": 0.15}}}, "ground_state": {"method": "r²SCAN", "program": "dft", "energy_above_hull_meV_per_atom": 15, "magnetic_order": "none"}, "run_times": {"this_property": ["The learned potential PET-OMat, first guess at the structure, which DFT may not use (8 atoms): 9 s on 4 vCPUs (AMD EPYC).", "The learned potential PET-OMat, screening and relaxations of candidate slabs, 4 runs (at most 112 atoms): from 28 s (1 face) to 3.5 min (13 faces) on 16 vCPUs, summing to 5.5 min.", "r²SCAN relaxation in a fixed cell, 4 runs (cell with vacuum): from 39 s (16 atoms, 64 k-points, 5 steps) to 1.9 min (24 atoms, 32 k-points, 7 steps) on 16 vCPUs (Intel Xeon), summing to 5.6 min.", "r²SCAN single point, 8 runs: from 16 s (8 atoms, 1,008 k-points) to 2.4 min (32 atoms, 72 k-points, cell with vacuum) on 16 vCPUs, summing to 9.8 min.", "Together these used 5.6 vCPU-hours.", "These runs were for 4 cuts of its faces together."]}}